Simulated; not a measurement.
{"material": "amorphous Mg₀.₇In₀.₃O₁.₁₅ on Ge", "family": "amorphous insulators on silicon, germanium and other cubic channels", "design": {"channel": "Ge", "host": "Mg", "guest": "In", "share": 0.3, "nitrogen": 0}, "what": "one periodic stack of amorphous Mg₀.₇In₀.₃O₁.₁₅ and Ge(001), with two interfaces", "formula": "In22Mg51Ge88O100", "method": "A stack is periodic, with two abrupt interfaces on Ge(001), and has no native oxide, interlayer, hydrogen or fixed charge. The insulator has just enough extra anions to take the electrons of the faces' cut bonds. The insulator was melted and quenched between the faces by the learned potential PET-MAD, with every mass set to 25 u, under restraints that keep the channel whole, its back bonds free of anions, the anions apart and the film unpolarised. Then r²SCAN relaxed it for up to about eight steps at one k-point, with the channel's inner planes held, and lined up the two sides by the potentials at their atoms. The insulator's edges are medians over 6 cells of the glass alone, which PET-MAD quenched and r²SCAN relaxed. They are from PBE0 with 1/ε∞ of exact exchange, in one snapshot of PET-MAD's zero-point and 300 K vibrations. The channel's edges are HSE06's at r²SCAN's lattice, with the valence edge raised as spin–orbit coupling raises r²SCAN's. The code is our DFT code, but for the channel's lattice and spin–orbit shift and the glass's ε∞, which are VASP's.", "check_against_measurements": {"summary": "This method failed its check, against internal photoemission from one group on 12 channels and photoemission from seven groups on silicon. Between channels, a change in the insulator's conduction edge over the channel's valence edge was 0.68 eV off (root mean square), where 0.5 was allowed and predicting no change gives 0.70. A change of insulator was 0.69 eV off for electrons, against 0.64, and 0.87 for holes, against 0.92. Without silica, both were about twice as far off as predicting no change. Against internal photoemission, the conduction edges of insulators other than silica lay 0.5 eV too low on silicon, on average, and 0.5 eV too high on germanium. Barriers for holes were 0.7 eV too high on average, and Al₂O₃'s and HfO₂'s on silicon 0.9 to 2.3 eV too high. Nine of the alloy channels weren't compared, SiGe among them. The channel's gap, which the barrier for electrons subtracts, is unchecked, as are the density, the permittivity and the bonds.", "properties": {}}, "caveats": ["The potential feels no long-range field, and it sets where the ions near the interface end up, and so the interface's dipole. Melting eight pairs again in r²SCAN moved their mean barriers by up to 0.7 eV, and the standard errors leave that out.", "A stack has a gap if r²SCAN gives it over 0.3 eV at its one k-point. The others are averaged in, and the mean is unsound if they are the majority.", "By our own rule, a cell is partly crystallised if its cations' strongest Bragg peak is over half a perfect crystal's. Glassy ones have 0.15 to 0.4 of it, and some lie between.", "The hybrid's gaps of these glasses can miss those of real films by about 2 eV either way. Silica's is 9.9 eV against a measured 8.9 (Afanas'ev and Stesmans, 2000)."], "this_stack": {"electron_barrier_ev": 0.12, "hole_barrier_ev": 3.308, "r2scan_gap_at_one_k_point_ev": 0.287}, "mean_of_all_stacks": {"electron_barrier_ev": 0.277, "hole_barrier_ev": 3.152, "percent_with_a_gap": 80.0}, "partly_crystallised": false, "strongest_bragg_peak_of_the_cations": 0.222, "mean_atom_of_the_channel_faces": {"bonds_to_insulator_anions": 2.25, "bonds_to_insulator_cations": 0.312, "bonds_along_the_face": 0.0, "share_with_under_four_bonds": 0.0}, "largest_force_left_ev_angstrom": 0.052, "quench_ps": 13.8, "structure_from_learned_potential": {"lattice_angstrom": [[11.361, 0.0, 0.0], [0.0, 11.361, 0.0], [0.0, 0.0, 33.742]], "sites_fractional": [["Ge", 0.0273, 0.9954, 0.4208], ["Ge", 0.2247, 0.2073, 0.4261], ["Ge", 0.0028, 0.4765, 0.425], ["Ge", 0.2845, 0.7735, 0.4159], ["Ge", 0.4778, 0.9965, 0.42], ["Ge", 0.7789, 0.2768, 0.4324], ["Ge", 0.5217, 0.5291, 0.4193], ["Ge", 0.6934, 0.7578, 0.433], ["Ge", 0.1339, 0.3615, 0.3834], ["Ge", 0.3689, 0.1298, 0.3784], ["Ge", 0.137, 0.8759, 0.3752], ["Ge", 0.3831, 0.626, 0.3752], ["Ge", 0.6364, 0.3755, 0.3846], ["Ge", 0.8797, 0.1258, 0.3867], ["Ge", 0.6232, 0.8839, 0.379], ["Ge", 0.8887, 0.6142, 0.3835], ["Ge", 0.9995, 0.2481, 0.3397], ["Ge", 0.2547, 0.0038, 0.3345], ["Ge", 0.0011, 0.7498, 0.3385], ["Ge", 0.2492, 0.4966, 0.3386], ["Ge", 0.504, 0.2556, 0.3398], ["Ge", 0.7568, 0.0066, 0.3396], ["Ge", 0.5041, 0.7548, 0.3354], ["Ge", 0.7517, 0.5006, 0.3391], ["Ge", 0.125, 0.125, 0.2946], ["Ge", 0.375, 0.375, 0.2946], ["Ge", 0.125, 0.625, 0.2946], ["Ge", 0.375, 0.875, 0.2946], ["Ge", 0.625, 0.125, 0.2946], ["Ge", 0.875, 0.375, 0.2946], ["Ge", 0.625, 0.625, 0.2946], ["Ge", 0.875, 0.875, 0.2946], ["Ge", 0.0, 0.0, 0.2525], ["Ge", 0.25, 0.25, 0.2525], ["Ge", 0.0, 0.5, 0.2525], ["Ge", 0.25, 0.75, 0.2525], ["Ge", 0.5, 0.0, 0.2525], ["Ge", 0.75, 0.25, 0.2525], ["Ge", 0.5, 0.5, 0.2525], ["Ge", 0.75, 0.75, 0.2525], ["Ge", 0.125, 0.375, 0.2104], ["Ge", 0.375, 0.125, 0.2104], ["Ge", 0.125, 0.875, 0.2104], ["Ge", 0.375, 0.625, 0.2104], ["Ge", 0.625, 0.375, 0.2104], ["Ge", 0.875, 0.125, 0.2104], ["Ge", 0.625, 0.875, 0.2104], ["Ge", 0.875, 0.625, 0.2104], ["Ge", 0.0, 0.25, 0.1683], ["Ge", 0.25, 0.0, 0.1683], ["Ge", 0.0, 0.75, 0.1683], ["Ge", 0.25, 0.5, 0.1683], ["Ge", 0.5, 0.25, 0.1683], ["Ge", 0.75, 0.0, 0.1683], ["Ge", 0.5, 0.75, 0.1683], ["Ge", 0.75, 0.5, 0.1683], ["Ge", 0.125, 0.125, 0.1263], ["Ge", 0.375, 0.375, 0.1263], ["Ge", 0.125, 0.625, 0.1263], ["Ge", 0.375, 0.875, 0.1263], ["Ge", 0.625, 0.125, 0.1263], ["Ge", 0.875, 0.375, 0.1263], ["Ge", 0.625, 0.625, 0.1263], ["Ge", 0.875, 0.875, 0.1263], ["Ge", 0.0072, 0.9936, 0.0825], ["Ge", 0.2518, 0.2508, 0.0804], ["Ge", 0.0051, 0.4974, 0.0835], ["Ge", 0.2491, 0.7524, 0.0852], ["Ge", 0.4959, 0.0046, 0.083], ["Ge", 0.7572, 0.2471, 0.0831], ["Ge", 0.5096, 0.4925, 0.0837], ["Ge", 0.75, 0.7509, 0.0826], ["Ge", 0.1116, 0.3612, 0.0381], ["Ge", 0.39, 0.1351, 0.0353], ["Ge", 0.1364, 0.8741, 0.0386], ["Ge", 0.3762, 0.6211, 0.0483], ["Ge", 0.6454, 0.3785, 0.0401], ["Ge", 0.8849, 0.1217, 0.0409], ["Ge", 0.6129, 0.8726, 0.042], ["Ge", 0.8905, 0.6352, 0.0424], ["Ge", 0.0078, 0.1942, 0.9832], ["Ge", 0.2721, 0.9949, 0.9945], ["Ge", 0.0309, 0.7293, 0.9903], ["Ge", 0.2464, 0.5074, 0.0074], ["Ge", 0.55, 0.2499, 0.991], ["Ge", 0.733, 0.0116, 0.0039], ["Ge", 0.4631, 0.7561, 0.0013], ["Ge", 0.7798, 0.503, 0.9993], ["O", 0.0597, 0.7111, 0.7245], ["O", 0.4497, 0.4882, 0.5762], ["Mg", 0.8038, 0.5877, 0.5815], ["Mg", 0.7038, 0.5665, 0.686], ["O", 0.7388, 0.8016, 0.8264], ["O", 0.4371, 0.0879, 0.765], ["Mg", 0.7748, 0.3301, 0.618], ["O", 0.5035, 0.0511, 0.4696], ["In", 0.8066, 0.0733, 0.5715], ["O", 0.6848, 0.1994, 0.6474], ["O", 0.1008, 0.532, 0.5739], ["Mg", 0.103, 0.4643, 0.5173], ["In", 0.613, 0.0061, 0.75], ["O", 0.9796, 0.7865, 0.8034], ["O", 0.7666, 0.7505, 0.9024], ["Mg", 0.8124, 0.5822, 0.9195], ["Mg", 0.3207, 0.0739, 0.6058], ["O", 0.0596, 0.8531, 0.9541], ["Mg", 0.1028, 0.7018, 0.9125], ["O", 0.3134, 0.2657, 0.8968], ["O", 0.5184, 0.8372, 0.8801], ["O", 0.1685, 0.0034, 0.7266], ["Mg", 0.0422, 0.4832, 0.8544], ["O", 0.4178, 0.5527, 0.8907], ["Mg", 0.1319, 0.8279, 0.834], ["Mg", 0.4252, 0.317, 0.5804], ["In", 0.3167, 0.3443, 0.6574], ["In", 0.5907, 0.8686, 0.5813], ["Mg", 0.1949, 0.8314, 0.7293], ["In", 0.9822, 0.2105, 0.8937], ["O", 0.7157, 0.8415, 0.4767], ["Mg", 0.5807, 0.9237, 0.4982], ["In", 0.7871, 0.0539, 0.672], ["O", 0.4494, 0.9534, 0.6085], ["O", 0.122, 0.0931, 0.8924], ["O", 0.0255, 0.3135, 0.5293], ["Mg", 0.7734, 0.4131, 0.8595], ["Mg", 0.1653, 0.9348, 0.9128], ["Mg", 0.1914, 0.5963, 0.7073], ["O", 0.8173, 0.0133, 0.8768], ["Mg", 0.0286, 0.4806, 0.9511], ["Mg", 0.6724, 0.7623, 0.9511], ["Mg", 0.8855, 0.7258, 0.8533], ["O", 0.069, 0.3087, 0.8482], ["O", 0.7731, 0.8767, 0.7479], ["O", 0.9249, 0.0829, 0.7888], ["In", 0.3607, 0.9496, 0.8017], ["O", 0.5788, 0.0889, 0.8993], ["O", 0.4813, 0.8192, 0.5306], ["O", 0.5527, 0.621, 0.8115], ["O", 0.9521, 0.3669, 0.6299], ["O", 0.9129, 0.1179, 0.9461], ["O", 0.4447, 0.488, 0.6636], ["O", 0.2515, 0.3517, 0.5975], ["Mg", 0.3751, 0.1248, 0.5034], ["Mg", 0.508, 0.1693, 0.8156], ["O", 0.4348, 0.2803, 0.7093], ["In", 0.0856, 0.043, 0.6646], ["O", 0.6617, 0.1356, 0.9777], ["In", 0.8973, 0.8991, 0.9199], ["Mg", 0.852, 0.336, 0.52], ["In", 0.0733, 0.2993, 0.5873], ["O", 0.1394, 0.4698, 0.6732], ["O", 0.5853, 0.6517, 0.4469], ["O", 0.8624, 0.4359, 0.9611], ["O", 0.6918, 0.7198, 0.5894], ["O", 0.7156, 0.4971, 0.6287], ["O", 0.2798, 0.7424, 0.6887], ["O", 0.9204, 0.0023, 0.5319], ["O", 0.0356, 0.5552, 0.4702], ["Mg", 0.3781, 0.3698, 0.4965], ["Mg", 0.5485, 0.0817, 0.6375], ["O", 0.1841, 0.9877, 0.8195], ["O", 0.9408, 0.6739, 0.6118], ["Mg", 0.6074, 0.8052, 0.6809], ["In", 0.6758, 0.7256, 0.7723], ["Mg", 0.2146, 0.1776, 0.9342], ["Mg", 0.7399, 0.1364, 0.9205], ["Mg", 0.2256, 0.1488, 0.8481], ["O", 0.127, 0.0955, 0.446], ["O", 0.3027, 0.022, 0.9402], ["O", 0.0735, 0.5154, 0.7978], ["O", 0.7624, 0.2476, 0.5644], ["Mg", 0.6357, 0.6982, 0.8632], ["O", 0.6457, 0.0199, 0.5419], ["O", 0.3386, 0.4587, 0.9684], ["O", 0.6909, 0.5912, 0.9668], ["O", 0.0401, 0.1177, 0.5991], ["O", 0.4668, 0.2515, 0.5291], ["Mg", 0.8696, 0.5941, 0.4903], ["O", 0.4238, 0.2016, 0.6247], ["O", 0.9917, 0.8867, 0.4562], ["Mg", 0.6173, 0.2589, 0.6982], ["O", 0.1405, 0.8511, 0.5317], ["Mg", 0.5214, 0.484, 0.8487], ["O", 0.2938, 0.2419, 0.471], ["In", 0.4185, 0.6867, 0.7736], ["O", 0.9582, 0.6538, 0.9478], ["O", 0.2419, 0.7932, 0.8884], ["O", 0.0678, 0.3002, 0.9444], ["O", 0.6555, 0.5266, 0.8849], ["O", 0.3931, 0.0709, 0.848], ["O", 0.8248, 0.6675, 0.4326], ["O", 0.1473, 0.1195, 0.9848], ["Mg", 0.8267, 0.8009, 0.626], ["Mg", 0.8631, 0.9159, 0.7985], ["Mg", 0.8001, 0.1672, 0.8275], ["O", 0.2414, 0.7153, 0.4629], ["O", 0.2726, 0.4945, 0.5173], ["O", 0.5682, 0.6726, 0.7213], ["Mg", 0.8837, 0.1739, 0.7412], ["O", 0.5439, 0.3283, 0.9448], ["O", 0.3873, 0.8767, 0.4366], ["Mg", 0.4771, 0.4451, 0.7208], ["Mg", 0.6281, 0.1922, 0.5225], ["Mg", 0.0815, 0.7533, 0.4803], ["Mg", 0.3943, 0.726, 0.9033], ["Mg", 0.2796, 0.5294, 0.575], ["O", 0.1279, 0.5275, 0.9018], ["O", 0.6562, 0.4218, 0.7174], ["Mg", 0.4334, 0.9914, 0.9005], ["O", 0.8838, 0.3915, 0.4484], ["O", 0.0125, 0.8178, 0.8791], ["O", 0.494, 0.7347, 0.6428], ["Mg", 0.5477, 0.5172, 0.9361], ["In", 0.7966, 0.4287, 0.7576], ["O", 0.2618, 0.722, 0.589], ["O", 0.1925, 0.2061, 0.7807], ["Mg", 0.3235, 0.8208, 0.6375], ["O", 0.3504, 0.5554, 0.737], ["O", 0.6056, 0.9779, 0.686], ["O", 0.1442, 0.6076, 0.9816], ["O", 0.9279, 0.9158, 0.6666], ["In", 0.5534, 0.5807, 0.6124], ["O", 0.7196, 0.1491, 0.7283], ["O", 0.7424, 0.9594, 0.6157], ["Mg", 0.3558, 0.6092, 0.4862], ["O", 0.5026, 0.7051, 0.9519], ["O", 0.9452, 0.7271, 0.5185], ["O", 0.1916, 0.22, 0.6816], ["O", 0.7621, 0.7271, 0.6744], ["Mg", 0.4198, 0.6455, 0.6868], ["O", 0.2792, 0.0487, 0.547], ["In", 0.2986, 0.1617, 0.73], ["O", 0.8226, 0.611, 0.7526], ["In", 0.8978, 0.7879, 0.7104], ["In", 0.3173, 0.8576, 0.5498], ["O", 0.3567, 0.856, 0.9852], ["O", 0.808, 0.2538, 0.8812], ["O", 0.9476, 0.149, 0.6871], ["O", 0.8894, 0.55, 0.8658], ["O", 0.7398, 0.2446, 0.4817], ["In", 0.0697, 0.3392, 0.7869], ["O", 0.6566, 0.0711, 0.81], ["O", 0.5244, 0.3169, 0.8429], ["O", 0.2185, 0.9632, 0.6337], ["Mg", 0.0943, 0.056, 0.7776], ["Mg", 0.033, 0.5258, 0.6291], ["In", 0.0676, 0.7139, 0.5683], ["O", 0.7615, 0.9113, 0.9635], ["O", 0.2703, 0.7915, 0.7835], ["Mg", 0.8732, 0.874, 0.4978], ["In", 0.0924, 0.0292, 0.5468], ["O", 0.8218, 0.4987, 0.5338], ["O", 0.9532, 0.3373, 0.7376], ["O", 0.4373, 0.4815, 0.4594], ["Mg", 0.9925, 0.6433, 0.7735], ["O", 0.7999, 0.3348, 0.8072], ["Mg", 0.4915, 0.2451, 0.8948], ["In", 0.2846, 0.4401, 0.9096], ["O", 0.5174, 0.856, 0.7773], ["Mg", 0.0351, 0.3181, 0.6826], ["In", 0.6508, 0.9536, 0.8592]]}, "structure_after_r2scan": {"lattice_angstrom": [[11.361, 0.0, 0.0], [0.0, 11.361, 0.0], [0.0, 0.0, 33.742]], "sites_fractional": [["Ge", 0.0219, 0.0045, 0.4207], ["Ge", 0.2238, 0.2172, 0.4227], ["Ge", 0.9898, 0.4694, 0.4225], ["Ge", 0.2784, 0.7731, 0.4183], ["Ge", 0.4729, 0.9973, 0.4189], ["Ge", 0.7654, 0.2696, 0.4284], ["Ge", 0.5121, 0.5308, 0.4221], ["Ge", 0.6959, 0.7624, 0.43], ["Ge", 0.1274, 0.3644, 0.3812], ["Ge", 0.3656, 0.1297, 0.377], ["Ge", 0.1318, 0.8768, 0.3772], ["Ge", 0.3769, 0.6271, 0.3771], ["Ge", 0.6244, 0.3775, 0.3849], ["Ge", 0.8744, 0.126, 0.3849], ["Ge", 0.6201, 0.8872, 0.3778], ["Ge", 0.8894, 0.6142, 0.3818], ["Ge", 0.9971, 0.2466, 0.3382], ["Ge", 0.2509, 0.0001, 0.3345], ["Ge", 0.0013, 0.7499, 0.3378], ["Ge", 0.2486, 0.4978, 0.3379], ["Ge", 0.5023, 0.2546, 0.3385], ["Ge", 0.7553, 0.0054, 0.3379], ["Ge", 0.5004, 0.753, 0.3358], ["Ge", 0.7481, 0.5007, 0.3393], ["Ge", 0.125, 0.125, 0.2946], ["Ge", 0.375, 0.375, 0.2946], ["Ge", 0.125, 0.625, 0.2946], ["Ge", 0.375, 0.875, 0.2946], ["Ge", 0.625, 0.125, 0.2946], ["Ge", 0.875, 0.375, 0.2946], ["Ge", 0.625, 0.625, 0.2946], ["Ge", 0.875, 0.875, 0.2946], ["Ge", 0.0, 0.0, 0.2525], ["Ge", 0.25, 0.25, 0.2525], ["Ge", 0.0, 0.5, 0.2525], ["Ge", 0.25, 0.75, 0.2525], ["Ge", 0.5, 0.0, 0.2525], ["Ge", 0.75, 0.25, 0.2525], ["Ge", 0.5, 0.5, 0.2525], ["Ge", 0.75, 0.75, 0.2525], ["Ge", 0.125, 0.375, 0.2104], ["Ge", 0.375, 0.125, 0.2104], ["Ge", 0.125, 0.875, 0.2104], ["Ge", 0.375, 0.625, 0.2104], ["Ge", 0.625, 0.375, 0.2104], ["Ge", 0.875, 0.125, 0.2104], ["Ge", 0.625, 0.875, 0.2104], ["Ge", 0.875, 0.625, 0.2104], ["Ge", 0.0, 0.25, 0.1683], ["Ge", 0.25, 0.0, 0.1683], ["Ge", 0.0, 0.75, 0.1683], ["Ge", 0.25, 0.5, 0.1683], ["Ge", 0.5, 0.25, 0.1683], ["Ge", 0.75, 0.0, 0.1683], ["Ge", 0.5, 0.75, 0.1683], ["Ge", 0.75, 0.5, 0.1683], ["Ge", 0.125, 0.125, 0.1263], ["Ge", 0.375, 0.375, 0.1263], ["Ge", 0.125, 0.625, 0.1263], ["Ge", 0.375, 0.875, 0.1263], ["Ge", 0.625, 0.125, 0.1263], ["Ge", 0.875, 0.375, 0.1263], ["Ge", 0.625, 0.625, 0.1263], ["Ge", 0.875, 0.875, 0.1263], ["Ge", 0.0054, 0.9936, 0.0823], ["Ge", 0.2489, 0.2524, 0.0806], ["Ge", 0.0025, 0.4986, 0.0833], ["Ge", 0.2455, 0.7552, 0.0852], ["Ge", 0.4932, 0.0049, 0.083], ["Ge", 0.7542, 0.2471, 0.0836], ["Ge", 0.5059, 0.4944, 0.0841], ["Ge", 0.7482, 0.7508, 0.0833], ["Ge", 0.1041, 0.3585, 0.038], ["Ge", 0.3801, 0.1319, 0.0353], ["Ge", 0.1269, 0.8691, 0.037], ["Ge", 0.3672, 0.6184, 0.0485], ["Ge", 0.6361, 0.3739, 0.0405], ["Ge", 0.8756, 0.1175, 0.0411], ["Ge", 0.6064, 0.8656, 0.0427], ["Ge", 0.8802, 0.6302, 0.0419], ["Ge", 0.993, 0.1939, 0.984], ["Ge", 0.2615, 0.9928, 0.9953], ["Ge", 0.0145, 0.7237, 0.9903], ["Ge", 0.2354, 0.507, 0.0073], ["Ge", 0.5394, 0.2417, 0.9927], ["Ge", 0.7232, 0.0046, 0.0045], ["Ge", 0.453, 0.7526, 0.002], ["Ge", 0.766, 0.4976, 0.9997], ["O", 0.0311, 0.6944, 0.723], ["O", 0.4284, 0.4729, 0.5713], ["Mg", 0.7762, 0.5655, 0.5792], ["Mg", 0.6727, 0.5471, 0.6834], ["O", 0.7129, 0.7892, 0.8258], ["O", 0.4076, 0.0738, 0.7662], ["Mg", 0.7465, 0.309, 0.6157], ["O", 0.4912, 0.0512, 0.469], ["In", 0.7516, 0.0538, 0.5722], ["O", 0.6518, 0.1769, 0.6435], ["O", 0.0733, 0.5145, 0.5729], ["Mg", 0.0869, 0.4502, 0.5154], ["In", 0.5789, 0.9913, 0.7492], ["O", 0.951, 0.776, 0.8015], ["O", 0.7453, 0.7391, 0.9024], ["Mg", 0.7928, 0.5717, 0.9194], ["Mg", 0.2609, 0.0714, 0.6052], ["O", 0.0376, 0.8488, 0.9541], ["Mg", 0.0863, 0.6921, 0.9124], ["O", 0.2954, 0.2584, 0.8984], ["O", 0.4977, 0.8251, 0.8805], ["O", 0.1364, 0.9874, 0.7269], ["Mg", 0.0206, 0.4731, 0.854], ["O", 0.3985, 0.5437, 0.891], ["Mg", 0.1023, 0.8156, 0.8315], ["Mg", 0.4042, 0.3005, 0.5799], ["In", 0.2898, 0.326, 0.657], ["In", 0.5528, 0.8391, 0.5798], ["Mg", 0.1654, 0.815, 0.7286], ["In", 0.9603, 0.204, 0.8947], ["O", 0.6997, 0.8432, 0.4746], ["Mg", 0.5438, 0.8982, 0.4949], ["In", 0.7518, 0.0339, 0.6708], ["O", 0.405, 0.9287, 0.6018], ["O", 0.1, 0.0848, 0.893], ["O", 0.0079, 0.2943, 0.5278], ["Mg", 0.7508, 0.4017, 0.8591], ["Mg", 0.1461, 0.928, 0.9138], ["Mg", 0.1625, 0.5787, 0.7068], ["O", 0.7953, 0.0004, 0.8797], ["Mg", 0.0121, 0.475, 0.951], ["Mg", 0.6551, 0.7543, 0.9517], ["Mg", 0.8612, 0.7129, 0.8517], ["O", 0.0425, 0.2988, 0.8481], ["O", 0.7392, 0.861, 0.7452], ["O", 0.8943, 0.0685, 0.7871], ["In", 0.3335, 0.9329, 0.8026], ["O", 0.5568, 0.0776, 0.9001], ["O", 0.439, 0.7845, 0.5251], ["O", 0.5256, 0.6065, 0.8112], ["O", 0.9232, 0.3516, 0.6274], ["O", 0.893, 0.1227, 0.9481], ["O", 0.4192, 0.4715, 0.6616], ["O", 0.2347, 0.3484, 0.5968], ["Mg", 0.3506, 0.128, 0.5012], ["Mg", 0.4815, 0.1537, 0.817], ["O", 0.4068, 0.2635, 0.708], ["In", 0.0575, 0.0253, 0.6662], ["O", 0.6466, 0.1258, 0.9788], ["In", 0.8777, 0.8802, 0.9189], ["Mg", 0.8318, 0.3183, 0.5194], ["In", 0.0567, 0.2983, 0.5867], ["O", 0.1079, 0.4555, 0.6715], ["O", 0.6014, 0.6456, 0.4424], ["O", 0.8468, 0.4296, 0.9611], ["O", 0.6605, 0.6949, 0.5852], ["O", 0.6882, 0.4759, 0.6262], ["O", 0.2532, 0.7239, 0.6887], ["O", 0.8899, 0.9913, 0.5394], ["O", 0.0215, 0.5363, 0.4685], ["Mg", 0.3701, 0.3823, 0.499], ["Mg", 0.5068, 0.0567, 0.6354], ["O", 0.1565, 0.9746, 0.8194], ["O", 0.9099, 0.6579, 0.6086], ["Mg", 0.5781, 0.7887, 0.6802], ["In", 0.6457, 0.71, 0.7716], ["Mg", 0.194, 0.1704, 0.9342], ["Mg", 0.7211, 0.1247, 0.9209], ["Mg", 0.1989, 0.1337, 0.8469], ["O", 0.1283, 0.1038, 0.4421], ["O", 0.2825, 0.0165, 0.9409], ["O", 0.0479, 0.5035, 0.797], ["O", 0.7325, 0.2309, 0.5608], ["Mg", 0.6112, 0.6864, 0.8631], ["O", 0.604, 0.9958, 0.5394], ["O", 0.3268, 0.4616, 0.9676], ["O", 0.6743, 0.5834, 0.9674], ["O", 0.0809, 0.1189, 0.5993], ["O", 0.449, 0.2462, 0.5272], ["Mg", 0.8615, 0.5863, 0.4889], ["O", 0.3882, 0.1805, 0.623], ["O", 0.9834, 0.9114, 0.4605], ["Mg", 0.5866, 0.24, 0.6953], ["O", 0.1144, 0.8514, 0.5354], ["Mg", 0.499, 0.4709, 0.8491], ["O", 0.2899, 0.2569, 0.4673], ["In", 0.3875, 0.6688, 0.7731], ["O", 0.9412, 0.6467, 0.9479], ["O", 0.2251, 0.7862, 0.8918], ["O", 0.0533, 0.2969, 0.9446], ["O", 0.6338, 0.5155, 0.8853], ["O", 0.3658, 0.0556, 0.849], ["O", 0.833, 0.6822, 0.4286], ["O", 0.1295, 0.1142, 0.9856], ["Mg", 0.7939, 0.7824, 0.6235], ["Mg", 0.8312, 0.9016, 0.7947], ["Mg", 0.7739, 0.1581, 0.8261], ["O", 0.2296, 0.7238, 0.4653], ["O", 0.2519, 0.4999, 0.5167], ["O", 0.5388, 0.6555, 0.7198], ["Mg", 0.8538, 0.1579, 0.7387], ["O", 0.528, 0.3174, 0.9465], ["O", 0.3939, 0.8693, 0.4361], ["Mg", 0.4498, 0.4279, 0.7198], ["Mg", 0.6003, 0.1706, 0.5138], ["Mg", 0.0726, 0.7738, 0.4829], ["Mg", 0.3758, 0.7154, 0.9044], ["Mg", 0.2557, 0.5194, 0.5752], ["O", 0.1082, 0.5191, 0.9012], ["O", 0.6285, 0.4031, 0.715], ["Mg", 0.4113, 0.9792, 0.9011], ["O", 0.8702, 0.3819, 0.4426], ["O", 0.9919, 0.798, 0.8778], ["O", 0.4671, 0.7182, 0.6404], ["Mg", 0.5258, 0.5078, 0.9376], ["In", 0.7686, 0.4149, 0.7556], ["O", 0.2339, 0.7057, 0.5879], ["O", 0.1638, 0.1928, 0.7814], ["Mg", 0.2921, 0.8018, 0.6374], ["O", 0.3223, 0.5369, 0.736], ["O", 0.5638, 0.9611, 0.685], ["O", 0.131, 0.6056, 0.9812], ["O", 0.8926, 0.8995, 0.6637], ["In", 0.5262, 0.561, 0.6107], ["O", 0.6888, 0.1306, 0.726], ["O", 0.6939, 0.9329, 0.615], ["Mg", 0.3516, 0.6309, 0.4966], ["O", 0.486, 0.6971, 0.9529], ["O", 0.9316, 0.7232, 0.5144], ["O", 0.1631, 0.2068, 0.6825], ["O", 0.7309, 0.7069, 0.6717], ["Mg", 0.3925, 0.628, 0.6856], ["O", 0.2554, 0.0457, 0.5419], ["In", 0.2695, 0.1469, 0.7306], ["O", 0.7946, 0.5986, 0.7521], ["In", 0.8668, 0.7695, 0.708], ["In", 0.2909, 0.8581, 0.553], ["O", 0.3606, 0.8643, 0.9858], ["O", 0.7852, 0.2415, 0.8804], ["O", 0.9162, 0.1334, 0.6843], ["O", 0.867, 0.5379, 0.8656], ["O", 0.7249, 0.2314, 0.4771], ["In", 0.0406, 0.3265, 0.7862], ["O", 0.6314, 0.0563, 0.8101], ["O", 0.5015, 0.3027, 0.8439], ["O", 0.1929, 0.943, 0.6377], ["Mg", 0.0654, 0.0428, 0.7777], ["Mg", 0.001, 0.5131, 0.6283], ["In", 0.0435, 0.7015, 0.5678], ["O", 0.7466, 0.9032, 0.964], ["O", 0.2393, 0.7752, 0.784], ["Mg", 0.8546, 0.8743, 0.4991], ["In", 0.0647, 0.0363, 0.5435], ["O", 0.8086, 0.4849, 0.5303], ["O", 0.9247, 0.3211, 0.7364], ["O", 0.4369, 0.5038, 0.4661], ["Mg", 0.9644, 0.6302, 0.7724], ["O", 0.7717, 0.325, 0.8064], ["Mg", 0.4715, 0.2346, 0.8966], ["In", 0.2647, 0.4322, 0.91], ["O", 0.4861, 0.8389, 0.7763], ["Mg", 0.0059, 0.3021, 0.6812], ["In", 0.6304, 0.9418, 0.8602]]}, "definitions": "The barrier for holes is the channel's valence edge less the insulator's, and that for electrons is the insulator's conduction edge less the channel's. By our own rule, the glass's valence edge passes over one filled level for every 20 anions, which in oxides usually puts it 0.2 to 0.7 eV under the highest, and with nitrogen can put it further. Its conduction edge passes over up to as many empty levels that are spread over fewer than ten atoms.", "run_times": ["r²SCAN and HSE06 on the channel's crystal in our DFT code (8 atoms): 44 s on 16 vCPUs (Intel Xeon).", "melt, quench and vibrations of the glass with PET-MAD, 6 runs (129 atoms): 2,327 to 3,607 s each on 4 vCPUs (AMD EPYC).", "r²SCAN relaxation of the glass in our DFT code, 6 runs (129 atoms): 152 to 751 s each on 16 vCPUs (Intel Xeon).", "levels of the glass in our DFT code, once with HSE06 and twice with dielectric-dependent PBE0, 6 runs (129 atoms): 602 to 876 s each on 16 vCPUs (Intel Xeon).", "melt and quench of the insulator on the channel with PET-MAD, 10 runs (261 atoms): 727 to 1,383 s each on 16 vCPUs (AMD EPYC, Intel Xeon).", "r²SCAN relaxation of the stack in our DFT code, 10 runs (261 atoms): 333 to 827 s each on 16 vCPUs (Intel Xeon)."]}